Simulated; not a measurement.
{"step": "Rh(C2H5)F3* → Rh(C2H5)F2* + F*", "face": "RhAl(110)", "about": "Part of a network of reactions for the thermal atomic layer deposition of RhAl on itself. The slab was cut from the crystal at rev-vdW-DF2's lattice (a = 2.990 Å), and is 6.4 Å thick, with its lowest 50% of atoms held and Al and Rh outermost. In rev-vdW-DF2 it had the lowest surface energy of 8 endings of 5 low-index faces that aren't polar, each in its smallest cell, at chemical potentials midway between those of the film's equilibria with its two neighbouring solids. In rev-vdW-DF2's tests of this slab with Cl, CO and an adatom, a finer k-mesh than the energies' moved an energy of adsorption by up to 0.04 eV (2.3%), a wider cell (where the site was the same) by 0.009 eV (0.5%), and more held layers by 0.06 eV (3.7%), where the percentages are of those energies' mean size.", "method": "Plane-wave PAW DFT in our DFT code. rev-vdW-DF2 made the structures and vibrations, from starts that learned potentials proposed, and r²SCAN+rVV10, optB88-vdW and RPBE are single points on those structures. optB88-vdW is close kin to rev-vdW-DF2, so their agreement shows little, and RPBE has no dispersion, so it binds large fragments too weakly. A star marks what is adsorbed. Each fragment is alone in its cell on a clean face, where a film that grows is crowded and rough. Energies are electronic, with no zero-point energy unless they say so. The slab is Al32Rh32, with its lowest 32 atoms held, in a cell of 1.01 nm² by 25 Å, with a dipole correction. Its k-mesh is 2×2 shifted for structures and 3×3 for energies, which are extrapolated from a Gaussian smearing of 0.2 eV. Each energy had a search for lower electronic states. rev-vdW-DF2's also tested for a magnet, and the other methods have spin only where it found one. Wavenumbers are with the slab held still, so by the reduced mass the stretch of a bond to one of its atoms is too low, by up to about half where that atom is much the lighter. Reactants and products are each at their lowest found, and apart, from runs that aren't among those timed here. Atoms count as bonded within 1.22 times the sum of their covalent radii plus 0.1 Å, and hollows of different stacking aren't told apart.", "search": "The learned potential PET-MAD began 18 scans and 40 guesses with the bonds half made, and refined the lowest, which it also tried at 24 other places. Another learned potential climbed from 32 copies of the lowest tops. DFT tried 4 of the lowest paths, and a lower one may exist. Moves between sites and conformers are taken to be faster than the step. One calculator jumped between all these structures, which is the likely cause of any warning on its trajectory's energy.", "known_errors": ["Against 15 barriers of small molecules on Ru, Rh, Ir and NiAl, derived from measurements (three are those of functionals that match molecular beams, one of them RPBE), the mean absolute error was 0.41 eV (46% of the mean size) in rev-vdW-DF2, 0.50 (55%) in r²SCAN+rVV10, 0.35 (39%) in optB88-vdW and 0.16 (18%) in RPBE. On average rev-vdW-DF2 put the 7 from the gas 0.56 eV (77%) too low, the 5 splittings on the surface 0.29 eV (31%) too low and the 3 recombinations 0.28 eV (22%) too high. In rev-vdW-DF2, 29 differences between them of over 0.2 eV (0.87 on average) were 58% off, and 86% had the right sign. So rev-vdW-DF2 missed our pass mark (0.2 eV and 25%, with differences under 50% off and 85% right in sign). RPBE met it. Trends between faces are barely tested. No measured case had a halogen, a precursor or a large ligand, or was on Mo or a silicide.", "In all 26 whole reactions that were checked against tabulated enthalpies (of metal halides, carbonyls and RuO₄), all four methods put the way from the gaseous precursor to the film too far uphill, by a mean 1.6 to 1.9 eV a molecule (47% to 57% of the mean size). Their spread doesn't show this error, and how it's shared among the steps is unknown.", "A random 162 steps were searched again on PET-MAD alone, about three times as hard and from another seed. In rev-vdW-DF2 its top was over 0.1 eV lower (about 14% of a typical barrier) in 24, and that much higher in 11. Only 10 of the lower ones were converged saddles that lead to the products, and those were at most 0.5 eV lower.", "As a test of the program alone, VASP made r²SCAN+rVV10 single points on the same structures for 1099 steps of smaller fragments without spin. Its barriers differed from our DFT code's by a mean 0.004 eV (0.6% of their mean size), and by at most 0.03."], "outcome": "The top is a saddle that was converged on DFT's forces, with a negative curvature along its mode. DFT relaxations from its two sides gave the structures before and after it. Those could stop at 0.05 eV/Å, so either may be a shelf and no true minimum.", "top_above_the_reactants_eV": {"rev-vdW-DF2": 0.32, "r²SCAN+rVV10": 0.43, "optB88-vdW": 0.33, "RPBE": 0.21, "range": "0.22 eV, 68% of their mean size (0.11 eV without RPBE)"}, "reaction_energy_eV": {"rev-vdW-DF2": -0.13, "r²SCAN+rVV10": -0.11, "optB88-vdW": -0.07, "RPBE": -0.46, "range": "0.39 eV, 203% of their mean size (0.06 eV without RPBE)", "signs": "agree"}, "rates": {"about": "By transition-state theory, at kT/h over the highest in free energy of the top and the two sides, with no tunnelling, diffusion or count of equivalent paths. Where two fragments meet, a constant is per site, and is to be multiplied by both coverages. The adsorbate's atoms vibrate harmonically on a rigid slab, with imaginary modes and those under 50 cm⁻¹ raised to that, which understates the entropy of what is loosely bound.", "°C": [200, 300, 400], "forward": {"rev-vdW-DF2_zero_point_change_to_the_top_eV": -0.03, "rev-vdW-DF2_prefactor_over_the_top_at_300_°C_per_s": "5.6e+13", "log10_rate_constant_per_s": {"rev-vdW-DF2": [10.6, 11.2, 11.6], "r²SCAN+rVV10": [9.4, 10.2, 10.8], "optB88-vdW": [10.5, 11.1, 11.5], "RPBE": [11.8, 12.2, 12.4], "range": [2.4, 2.0, 1.6], "range_without_RPBE": [1.2, 1.0, 0.8]}}, "backward": {"rev-vdW-DF2_zero_point_change_to_the_top_eV": -0.05, "rev-vdW-DF2_prefactor_over_the_top_at_300_°C_per_s": "2.0e+12", "log10_rate_constant_per_s": {"rev-vdW-DF2": [8.1, 8.8, 9.4], "r²SCAN+rVV10": [7.0, 7.9, 8.6], "optB88-vdW": [8.6, 9.3, 9.7], "RPBE": [5.7, 6.9, 7.7], "range": [2.9, 2.4, 2.0], "range_without_RPBE": [1.6, 1.4, 1.1]}}}, "in_rev-vdW-DF2": {"apart": {"Rh(C2H5)F3*": "Rh to 1 Al and 1 Rh; F to 1 Al (×3)", "Rh(C2H5)F2*": "Rh to 2 Al and 2 Rh; F to 1 Al (×2)", "F*": "F to 1 Al"}, "along_the_path": {"before": {"eV_against_the_top_on_the_structures_mesh": -0.24, "parting_Rh1–F10_Å": 2.37, "bonded": "Rh to 1 Al and 1 Rh; F to 1 Al (×3)"}, "top": {"eV_against_the_top_on_the_structures_mesh": 0.0, "parting_Rh1–F10_Å": 4.0, "bonded": "Rh to 2 Al and 1 Rh; F to 1 Al (×2); F to 2 Al"}, "after": {"eV_against_the_top_on_the_structures_mesh": -0.04, "parting_Rh1–F10_Å": 4.4, "bonded": "Rh to 2 Al and 1 Rh; F to 1 Al (×2); F to 2 Al"}}, "at_the_top": {"bonds_to_the_slab_Å": {"Rh1–Rh(s)": [2.54], "Rh1–Al(s)": [2.77, 3.15], "F9–Al(s)": [1.83], "F10–Al(s)": [1.8, 2.37], "F11–Al(s)": [1.83]}, "own_bonds_Å": {"Rh1–C2": 2.01, "C2–C5": 1.5, "Rh1–F9": 2.11, "Rh1–F11": 2.15}, "bader_charge_e": -2.18, "bader_charges_e": {"Rh1": 0.36, "C2": -0.08, "C5": 0.01, "F9": -0.81, "F10": -0.9, "F11": -0.82}, "work_function_eV": {"clean": 5.05, "with_it": 4.76}, "d_band_centre_of_the_bonded_atoms_when_clean_eV": -1.61, "largest_move_of_a_slab_atom_Å": 0.39, "wavenumbers_cm-1": "56i 34 56 65 76 99 122 133 159 164 216 247 301 338 371 385 414 479 626 850 894 1014 1117 1178 1339 1372 1403 1413 2811 2850 2923 2933 3000", "structure_Å": "Rh1 0.00 0.00 2.10; C2 -1.56 -0.78 3.10; H3 -1.75 -1.81 2.75; H4 -0.95 -0.82 4.03; C5 -2.80 0.06 3.26; H6 -2.57 1.11 3.49; H7 -3.44 0.05 2.36; H8 -3.42 -0.34 4.09; F9 -0.36 2.08 2.07; F10 3.77 1.18 1.46; F11 0.95 -1.92 2.08; Al(s) -1.84 0.15 0.04; Al(s) -0.25 2.59 0.32; Rh(s) 0.74 0.11 -0.33; Al(s) 3.28 0.13 0.08; Al(s) 4.97 2.57 -0.03; Al(s) 1.54 -2.29 0.39"}}, "run_times": ["a search for a fragment's poses with the learned potential PET-MAD (75 atoms): 807 s on 16 vCPUs (Intel Xeon).", "a search for a step's saddles with the learned potential PET-MAD (75 atoms): 797 s on 16 vCPUs (AMD EPYC).", "rev-vdW-DF2 search for a saddle and its ends in our DFT code, with the learned potential PET-MAD choosing the steps (75 atoms): 1,326 s on 16 vCPUs (Intel Xeon).", "rev-vdW-DF2 relaxation of a slab in our DFT code (64 atoms): 21 s on 16 vCPUs (AMD EPYC).", "rev-vdW-DF2 single point on a slab in our DFT code, with a search for lower electronic states, 3 runs (64 to 75 atoms): 12 to 261 s each on 16 vCPUs (AMD EPYC).", "r²SCAN+rVV10 single point on a slab in our DFT code, with a search for lower electronic states, 2 runs (64 to 75 atoms): 72 to 90 s each on 16 vCPUs (AMD EPYC).", "optB88-vdW single point on a slab in our DFT code, with a search for lower electronic states, 2 runs (64 to 75 atoms): 21 to 60 s each on 16 vCPUs (AMD EPYC).", "RPBE single point on a slab in our DFT code, with a search for lower electronic states, 2 runs (64 to 75 atoms): 18 to 30 s each on 16 vCPUs (AMD EPYC).", "searches for saddles and their ends with a learned potential, and not DFT (75 atoms): 27 s on one shared H100.", "rev-vdW-DF2 force constants of an adsorbate by finite differences in our DFT code, 2 runs (75 atoms): 278 to 576 s each on 16 vCPUs (AMD EPYC, Intel Xeon)."]}